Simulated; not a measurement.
{"formula": "Cs3P2", "space_group": "C2/c", "property": "Bader charges", "method": {"name": "r²SCAN+rVV10, with Bader's analysis of the density", "program": "our DFT code", "known_error": "In our tests on over 100 crystals, our DFT code's and VASP's mean charges of an element differed by 0.01 e in the median, and by about 0.3 e at most, in perchlorates, where our DFT code's match a calculation with all the electrons."}, "notes": ["A Bader charge is not an oxidation state: in a salt it's usually smaller, and in an alloy it also counts how the atoms share the space.", "Our own script averages the atoms' charges, and gives any maximum of the density on a bond between two like atoms of a non-metal or metalloid to those atoms.", "Electrons between the atoms, as in an electride, count as an atom's unless the density has a maximum there."], "caution": "The crystal's structure or ground state is in some doubt; see the notes after the results.", "structure": {"cell": {"a": 9.02, "b": 9.242, "c": 9.224, "beta": 103.93}, "sites": [["Cs", "4e", 0, 0.1717, 0.25], ["Cs", "8f", 0.2081, 0.4591, 0.977], ["P", "8f", 0.0785, 0.2053, 0.6791]], "relaxed_in": "r²SCAN+rVV10", "starting_structure": "a calculated one, made by putting other elements into a structure from the Materials Project or the Crystallography Open Database and relaxing it with the learned potential PET-OMat"}, "values": {"mean_charges_e": {"Cs": 0.68, "P": -1.02}, "mean_basin_volumes_Å3": {"Cs": 37.8, "P": 36.6}}, "ground_state": {"method": "r²SCAN+rVV10", "program": "our DFT code", "energy_above_hull_meV_per_atom": 0, "magnetic_order": "ferromagnetic", "kind_of_order_is_decided_in_this_method": false}, "notes_on_the_results": {"notes": ["The remaining notes are on the crystal's structure and ground state.", "DFT often gives a metal weak moments that the real one lacks, so this one's may not be real."]}, "run_times": {"this_property": ["Our DFT code, r²SCAN+rVV10 single point with Bader charges (10 atoms, 252 k-points, spin-polarised): 45 s on 16 vCPUs (Intel Xeon)."]}}